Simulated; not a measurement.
{"formula": "KCuAsCl6", "space_group": "C2", "property": "relaxed structure and formation energy", "method": {"name": "r²SCAN+rVV10", "program": "dft"}, "notes": ["The hull is built from a list of measured and predicted phases of these elements, in the same method. Most of those were relaxed by a learned potential and then loosely by DFT, which in a few left the potential's cell as it was.", "In our tests the cohesive energies of 22 transition metals missed by 0.4 eV per atom on average, and a compound carries its elements' errors in proportion.", "A label such as Cl1 counts that element's sites, in the structure's order.", "The formation energy is relative to bcc K, fcc Cu, grey As and Cl₂ molecules.", "Our list of phases has no other structure of this formula, so none was compared.", "r²SCAN binds monovalent Cu in halides too weakly against divalent Cu and the metal, by 0.3 to 0.5 eV for each Cu atom in our tests against measurement. So it makes the real CuCl, CuBr and CuI unstable, and halides with less Cu too stable.", "Its gap is called direct or indirect in the zone of the magnetic cell, which is twice as large as the crystal's primitive cell and folds its bands.", "Without a U, the gap in r²SCAN+rVV10 of a compound with moments on an open d shell can be several times too narrow.", "r²SCAN+rVV10 can choose the wrong magnetic order, or give one to a crystal that really has none."], "values": {"formation_energy_eV_per_atom": -1.129, "energy_above_hull_meV_per_atom": 65, "cohesive_energy_eV_per_atom": 2.91, "band_gap_eV": 1.05, "gap_is_direct": false, "least_direct_gap_eV": 1.13, "density_g_per_cm3": 2.7, "volume_Å3_per_atom": 26.63, "magnetic_order": "antiferromagnetic", "kind_of_order_is_decided_in_this_method": true, "net_moment_μB_per_formula_unit": 0.0, "dimensions_of_bonding": 3, "is_polar": true, "nearest_neighbours_Å": {"Cu–Cl": 2.26, "As–Cl": 2.31, "K–Cl": 3.03}, "neighbours": {"K": "6 Cl (2 at 3.03, 2 at 3.08 and 2 at 3.15 Å) [KCl₆ octahedron, angles 81 to 112°]", "Cu": "6 Cl (2 at 2.26, 2 at 2.32 and 2 at 2.91 Å) [CuCl₆ octahedron, uneven bonds, angles 78 to 101°]", "As": "6 Cl (2 at 2.31, 2 at 2.54 and 2 at 2.74 Å) [AsCl₆ octahedron, uneven bonds, angles 74 to 101°]", "Cl1": "1 Cu at 2.26 Å, 1 As at 2.74 Å and 1 K at 3.03 Å", "Cl2": "1 As at 2.31 Å, 1 Cu at 2.91 Å and 1 K at 3.15 Å", "Cl3": "1 Cu at 2.32 Å, 1 As at 2.54 Å (Cu–Cl–As 103°) and 1 K at 3.08 Å"}, "lowest_mixture_of_other_formulas": [{"formula": "KCuCl3", "space_group": "P2_1/c", "share_of_atoms": 0.556, "formation_energy_eV_per_atom": -1.425, "structure_is_from": "the Materials Project"}, {"formula": "AsCl3", "space_group": "P2_12_12_1", "share_of_atoms": 0.444, "formation_energy_eV_per_atom": -0.905, "structure_is_from": "the Materials Project"}], "energy_above_that_mixture_meV_per_atom": 65}, "structure": {"cell": {"a": 6.774, "b": 10.902, "c": 6.527, "beta": 96.16}, "sites": [["K", "2a", 0, 0, 0], ["Cu", "2b", 0, 0.691, 0.5], ["As", "2b", 0, 0.3467, 0.5], ["Cl", "4c", 0.1123, 0.5477, 0.735], ["Cl", "4c", 0.1604, 0.2119, 0.7354], ["Cl", "4c", 0.1876, 0.8409, 0.6816]], "relaxed_in": "r²SCAN+rVV10", "before_relaxation": {"source": "a calculated one from the Alexandria database", "space_group": "C2", "cell": {"a": 7.035, "b": 11.031, "c": 6.802, "beta": 97.48}, "sites": [["K", "2a", 0, 0, 0], ["Cu", "2b", 0, 0.6941, 0.5], ["As", "2b", 0, 0.348, 0.5], ["Cl", "4c", 0.1104, 0.5509, 0.7281], ["Cl", "4c", 0.1536, 0.215, 0.7333], ["Cl", "4c", 0.1924, 0.8428, 0.6673]]}}, "notes_on_the_results": {"notes": ["DFT reaches this structure both by itself and after a learned potential has taken the relaxation's first steps. No distortion of lower symmetry was looked for, except any that an order of spins or orbitals brings, so the crystal may be unstable against one.", "The lowest orders that were compared lie within 1 meV per magnetic atom of each other, so in this method the crystal would order only below about 10 K, if at all, unless other pairs of spins couple more strongly.", "Through its 6 Cl, Cu shares edges with 3 As. Through its 6 Cl, As shares edges with 3 Cu. That count leaves out K."], "on_the_method": {"known_error": "On compounds with a large volume per atom in our tests, it missed measured formation enthalpies by 0.06 eV per atom and volumes by 1.7% on average. Its competing phases and elements may have used any of our builds. Put on one zero, their energies agreed within 0.13 meV per atom in nine of ten, but about one magnetic run in fifty ended in another state."}}, "run_times": {"relaxation_and_ground_state": ["The learned potential PET-MAD, first guess at the structure, which DFT may not use (9 atoms): 8 s on 4 vCPUs (AMD EPYC).", "r²SCAN+rVV10 single point, 4 runs (9 atoms): from 13 s (84 k-points, light settings) to 29 s (84 k-points, spin-polarised, light settings) on 4 vCPUs (Intel Xeon), summing to 97 s.", "r²SCAN+rVV10 single point, 12 runs (spin-polarised): from 5 s (9 atoms, 96 k-points, light settings) to 19 s (9 atoms, 192 k-points) on 16 vCPUs, summing to 2.5 min.", "r²SCAN+rVV10 relaxation, 3 runs (9 atoms, spin-polarised): from 21 s (3×3×3 k-mesh, 6 steps) to 37 s (84 k-points, 9 steps) on 16 vCPUs (Intel Xeon), summing to 81 s.", "r²SCAN+rVV10 single point with band energies, 2 runs (18 atoms, 90 k-points, spin-polarised): 38 s (bands at 20 k-points) and 68 s (bands at 76 k-points) on 16 vCPUs (Intel Xeon).", "Together these used 96 vCPU-minutes."]}}